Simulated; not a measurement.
{"material": "amorphous SiO₂/largely crystalline HfO₂ with an oxide layer of 75% Y and 25% Mo", "family": "dipole layers between amorphous silica and largely crystalline hafnia", "design": {"dopant": "Y", "codopant": "Mo", "share": 25}, "added_cations_1e14_per_cm2": {"Mo": 1.81, "Y": 5.44}, "method": "Learned potentials made this structure. NEP89 quenched the two films, and PET-MAD relaxed them, and then, with every mass set to 25 u, melted the middle of the stack at 5000 K, held it at 3200 K for 4.5 ps, cooled it to 1400 K in 9 ps and then to 100 K, and relaxed it. r²SCAN at 500 eV (PAW, Γ point, dipole correction) then relaxed it for up to 12 steps, towards 0.12 eV/Å. Atoms tagged 0 stayed where the potentials put them, and those tagged 2 moved as one body. The undoped stacks' and crystalline oxides' values were calculated beforehand in the DFT code, with the same PAW files. A threshold shift is the vacuum step of a blank, which is the same stack with a layer of HfO₂, less this stack's.", "check_against_measurements": "This method missed its check: for six elements, differences between mean shifts were 0.32 V off, where 0.25 was allowed and predicting no change gives 0.44. That supports a large change's direction, and not its size. The other quantities are unchecked. No measured shift was compared for Mo. Measured with Y alone, in other stacks: −0.14 V for 0.1 nm of its oxide, and −0.22 V for 0.7 nm (Zheng et al., IEEE Transactions on Electron Devices, 2022).", "limits": "There is no silicon channel, gate metal or fixed charge, and the layer was put at the interface by hand. The potentials have no explicit long-range electrostatics. PET-MAD's energies favour large dipoles more than r²SCAN's do, so it probably exaggerates differences between layers. The slab's free faces can set its gap. The melt's height is fixed by an assumed volume for each oxide, which the added thickness mostly repeats.", "note": "This is one small glass. Its step scatters from glass to glass by 0.6 to 1.2 V, depending on the layer, so only the mean of many is a prediction. A state's shares are as the DFT code divides it among the atoms, and another division would give other shares.", "zero_of_the_shifts": "The blank only adds HfO₂ to HfO₂, which should shift nothing, yet its vacuum step lies 0.26 ± 0.05 V from that of the stack with no layer, for an unknown cause. So the zero of these shifts is unsure by about that much, and those from the blank were mostly more negative than the measured ones.", "threshold_shift_of_all_cells_V": {"mean": -0.419, "standard_error": 0.08, "cells": 128, "mean_from_the_stack_with_no_layer": -0.154}, "r2SCAN": {"vacuum_step_hafnia_less_silica_eV": -1.554, "slab_gap_eV": 2.887, "highest_filled_state_shares": {"Si": 0.0, "O": 0.95, "Hf": 0.03, "Y": 0.01, "Mo": 0.01}, "lowest_empty_state_shares": {"Si": 0.0, "O": 0.4, "Hf": 0.04, "Y": 0.01, "Mo": 0.55}, "threshold_shift_V": 0.313, "largest_force_left_eV_per_angstrom": 0.067, "dopants": {"Mo": {"effective_coordination_number": 4.69, "oxygen_bond_angstrom": 1.838, "share_of_its_oxygens_on_Si": 0.0, "share_of_its_oxygens_on_Hf": 0.7}, "Y": {"effective_coordination_number": 5.07, "oxygen_bond_angstrom": 2.27, "share_of_its_oxygens_on_Si": 0.35, "share_of_its_oxygens_on_Hf": 0.62}}, "Si_O_Si_bridges": 44, "oxygens_on_one_Si": 8, "O_O_bonds": 0}, "structure_from_the_learned_potentials": {"cell_angstrom": [10.5, 10.5, 30.0], "elements": "Si Si O O O O Si Si O Si Si Si O O Si O O O O O Si Si Si O Si Si O O Si Si O Si O O O O O Si Si O O O O O O O O O O O Si O Si O O O Si O O O Si O O O O O O O O Si Si O O O O O Hf Hf Hf O O O Hf O O O O O Hf O Hf O Hf O O O O Hf O O Hf O Hf Hf Hf O O Hf Hf O Hf O O O O O Hf O O O O O Hf Hf Hf O Hf O Hf O O O O O O Hf O O O O O Hf O Hf O Y O O Y Mo O O Mo Y O O Y O Y O O O O Y O O O", "tags": "11101110100010000010101010011111000100001110011001001010010111100110010111211111121212222121212112221222111211222212111221212112221111222222112111111111111111111111111", "positions_angstrom": [[1.482, 1.709, 11.394], [8.173, 1.01, 9.478], [1.967, 5.734, 9.832], [2.651, 1.291, 7.445], [0.001, 1.824, 12.036], [7.252, 6.982, 12.827], [3.768, 8.839, 12.726], [8.625, 1.405, 6.336], [5.178, 8.264, 12.178], [2.862, 2.906, 7.376], [1.826, 6.92, 8.728], [10.411, 3.842, 6.286], [2.886, 7.766, 13.571], [6.499, 3.457, 7.609], [7.624, 4.631, 7.653], [4.256, 3.054, 6.454], [7.015, 5.874, 6.829], [8.949, 10.359, 5.913], [7.397, 9.619, 12.398], [7.37, 8.236, 5.787], [8.881, 10.31, 12.218], [3.783, 0.12, 7.483], [2.602, 4.271, 10.187], [3.461, 9.398, 6.452], [6.767, 8.224, 11.915], [7.291, 8.768, 8.994], [8.755, 1.414, 7.979], [5.143, 2.67, 12.936], [9.098, 4.807, 13.263], [7.671, 4.008, 10.547], [8.57, 1.056, 13.325], [5.026, 4.078, 12.199], [2.096, 7.242, 5.582], [6.136, 8.044, 8.104], [7.091, 1.838, 5.85], [2.182, 4.538, 18.745], [9.135, 4.276, 7.199], [0.604, 6.722, 6.07], [6.324, 7.329, 6.64], [3.176, 3.6, 8.834], [2.401, 1.407, 12.681], [10.127, 9.42, 12.692], [6.213, 4.31, 11.13], [7.843, 4.937, 9.217], [9.776, 2.42, 5.704], [7.282, 7.972, 10.4], [1.594, 8.416, 9.387], [1.421, 3.504, 6.869], [3.222, 7.095, 7.905], [7.747, 2.425, 10.153], [3.409, 7.758, 6.427], [8.639, 8.682, 8.034], [6.504, 6.014, 13.879], [4.869, 7.239, 5.918], [2.967, 9.262, 11.417], [10.0, 7.893, 5.805], [8.78, 8.806, 6.386], [1.637, 0.566, 10.225], [7.026, 10.352, 9.242], [8.736, 4.422, 11.717], [9.928, 1.948, 13.525], [3.684, 4.424, 11.362], [1.549, 3.183, 10.722], [5.224, 0.85, 7.258], [3.758, 9.966, 8.944], [0.392, 1.409, 14.706], [1.483, 3.38, 16.437], [0.204, 5.249, 5.449], [0.657, 6.54, 7.687], [2.474, 9.683, 9.956], [5.748, 2.313, 6.737], [9.044, 0.244, 10.634], [0.736, 7.012, 18.31], [3.597, 1.438, 15.722], [7.96, 2.488, 24.546], [8.823, 0.389, 16.49], [5.291, 4.409, 20.335], [0.607, 7.73, 20.347], [4.059, 7.687, 20.538], [9.647, 3.457, 14.008], [9.801, 5.366, 16.625], [2.71, 5.993, 24.539], [7.174, 7.809, 19.908], [10.401, 2.491, 24.488], [1.669, 7.081, 15.969], [7.962, 5.987, 24.54], [2.703, 9.492, 24.543], [10.355, 7.744, 22.532], [9.106, 7.74, 24.118], [9.369, 8.104, 17.172], [6.519, 9.488, 23.018], [4.002, 10.256, 19.697], [9.107, 0.737, 24.12], [3.645, 8.853, 16.989], [7.632, 4.235, 22.729], [3.87, 5.796, 20.564], [6.414, 9.248, 20.944], [3.853, 0.739, 24.118], [5.105, 0.738, 22.534], [7.635, 0.736, 22.732], [0.934, 4.07, 20.096], [5.106, 7.737, 22.531], [3.853, 7.741, 24.115], [3.856, 4.24, 24.12], [0.046, 0.768, 20.021], [6.52, 2.726, 20.815], [5.717, 3.061, 15.847], [1.27, 5.993, 23.012], [5.236, 9.674, 18.013], [6.53, 6.06, 20.841], [6.52, 5.987, 23.017], [7.634, 7.739, 22.73], [5.105, 4.238, 22.535], [10.357, 0.739, 22.532], [0.978, 9.631, 20.967], [10.402, 5.992, 24.485], [1.632, 5.248, 16.966], [9.812, 5.095, 19.279], [1.589, 2.167, 20.924], [2.383, 7.744, 22.724], [2.385, 0.742, 22.727], [5.752, 1.123, 18.158], [6.519, 2.485, 23.018], [7.236, 2.097, 19.001], [1.267, 9.493, 23.013], [1.373, 9.604, 15.522], [3.647, 1.206, 20.868], [10.398, 9.493, 24.488], [1.27, 2.492, 23.015], [2.708, 2.492, 24.544], [2.446, 8.131, 19.503], [8.263, 2.982, 17.492], [7.207, 9.058, 18.173], [3.978, 2.798, 19.878], [5.144, 9.488, 24.486], [9.107, 4.237, 24.116], [5.15, 2.488, 24.492], [5.152, 5.992, 24.491], [7.955, 9.488, 24.551], [2.384, 4.241, 22.729], [1.164, 5.954, 20.976], [1.64, 8.762, 17.364], [10.356, 4.238, 22.53], [2.306, 0.608, 14.522], [10.061, 6.044, 13.478], [3.89, 7.124, 15.46], [5.157, 5.329, 13.286], [8.609, 8.633, 14.892], [4.026, 3.082, 17.23], [8.041, 9.354, 16.374], [7.579, 6.315, 18.116], [7.683, 4.911, 14.183], [9.363, 6.373, 18.036], [10.246, 2.169, 16.867], [9.182, 7.685, 19.811], [8.624, 0.856, 19.702], [5.533, 1.346, 14.535], [0.118, 2.544, 18.997], [7.035, 4.544, 16.555], [4.024, 10.066, 13.789], [5.88, 4.029, 18.445], [6.085, 6.552, 15.343], [3.569, 5.209, 16.477], [0.356, 7.945, 14.1], [5.24, 7.801, 18.995], [6.261, 9.836, 15.996], [0.723, 10.348, 18.338]]}, "structure_after_r2SCAN": {"cell_angstrom": [10.5, 10.5, 30.0], "elements": "Si Si O O O O Si Si O Si Si Si O O Si O O O O O Si Si Si O Si Si O O Si Si O Si O O O O O Si Si O O O O O O O O O O O Si O Si O O O Si O O O Si O O O O O O O O Si Si O O O O O Hf Hf Hf O O O Hf O O O O O Hf O Hf O Hf O O O O Hf O O Hf O Hf Hf Hf O O Hf Hf O Hf O O O O O Hf O O O O O Hf Hf Hf O Hf O Hf O O O O O O Hf O O O O O Hf O Hf O Y O O Y Mo O O Mo Y O O Y O Y O O O O Y O O O", "tags": "11101110100010000010101010011111000100001110011001001010010111100110010111211111121212222121212112221222111211222212111221212112221111222222112111111111111111111111111", "positions_angstrom": [[1.537, 1.706, 11.319], [8.172, 1.003, 9.463], [1.991, 5.755, 9.848], [2.651, 1.291, 7.445], [0.052, 1.759, 11.944], [7.308, 6.93, 12.737], [3.839, 8.74, 12.552], [8.625, 1.405, 6.336], [5.225, 8.186, 11.935], [2.862, 2.906, 7.376], [1.826, 6.92, 8.728], [10.411, 3.842, 6.286], [2.999, 7.613, 13.351], [6.499, 3.457, 7.609], [7.624, 4.631, 7.653], [4.256, 3.054, 6.454], [7.015, 5.874, 6.829], [8.949, 10.359, 5.913], [7.427, 9.564, 12.342], [7.37, 8.236, 5.787], [8.933, 10.217, 12.133], [3.783, 0.12, 7.483], [2.634, 4.293, 10.186], [3.461, 9.398, 6.452], [6.826, 8.164, 11.829], [7.291, 8.768, 8.994], [8.755, 1.414, 7.979], [5.192, 2.623, 12.835], [9.237, 4.68, 13.169], [7.713, 3.986, 10.527], [8.644, 0.948, 13.264], [5.076, 4.063, 12.178], [2.096, 7.242, 5.582], [6.136, 8.044, 8.104], [7.091, 1.838, 5.85], [2.351, 4.317, 18.514], [9.135, 4.276, 7.199], [0.604, 6.722, 6.07], [6.324, 7.329, 6.64], [3.176, 3.6, 8.834], [2.496, 1.388, 12.565], [10.198, 9.32, 12.515], [6.302, 4.362, 11.179], [7.843, 4.937, 9.217], [9.776, 2.42, 5.704], [7.409, 7.922, 10.35], [1.556, 8.426, 9.339], [1.421, 3.504, 6.869], [3.222, 7.095, 7.905], [7.712, 2.404, 10.137], [3.409, 7.758, 6.427], [8.639, 8.682, 8.034], [6.647, 5.945, 13.811], [4.869, 7.239, 5.918], [2.932, 9.241, 11.35], [10.0, 7.893, 5.805], [8.78, 8.806, 6.386], [1.646, 0.584, 10.136], [7.026, 10.352, 9.242], [8.864, 4.318, 11.628], [10.015, 1.824, 13.438], [3.746, 4.446, 11.339], [1.578, 3.216, 10.734], [5.224, 0.85, 7.258], [3.758, 9.966, 8.944], [0.515, 1.241, 14.552], [1.69, 3.14, 16.228], [0.204, 5.249, 5.449], [0.657, 6.54, 7.687], [2.446, 9.684, 9.899], [5.748, 2.313, 6.737], [9.068, 0.223, 10.576], [0.914, 6.792, 18.033], [3.791, 1.229, 15.58], [8.239, 2.281, 24.238], [9.039, 0.153, 16.294], [5.521, 4.221, 20.062], [0.81, 7.519, 20.045], [4.233, 7.522, 20.246], [9.729, 3.322, 13.954], [9.98, 5.085, 16.4], [2.989, 5.785, 24.232], [7.393, 7.589, 19.633], [10.681, 2.284, 24.181], [1.844, 6.863, 15.713], [8.241, 5.779, 24.233], [2.982, 9.284, 24.236], [10.634, 7.536, 22.224], [9.386, 7.533, 23.811], [9.546, 7.846, 16.854], [6.799, 9.28, 22.711], [4.215, 9.978, 19.475], [9.386, 0.53, 23.813], [3.852, 8.609, 16.694], [7.912, 4.027, 22.422], [4.129, 5.624, 20.291], [6.698, 9.075, 20.649], [4.133, 0.532, 23.811], [5.385, 0.531, 22.226], [7.914, 0.528, 22.425], [1.083, 3.876, 19.861], [5.385, 7.53, 22.224], [4.133, 7.534, 23.808], [4.135, 4.033, 23.813], [0.283, 0.547, 19.75], [6.773, 2.525, 20.544], [5.922, 2.848, 15.635], [1.549, 5.786, 22.705], [5.446, 9.44, 17.699], [6.811, 5.817, 20.555], [6.799, 5.78, 22.71], [7.913, 7.532, 22.423], [5.385, 4.031, 22.228], [10.636, 0.532, 22.225], [1.25, 9.405, 20.672], [10.682, 5.785, 24.178], [1.814, 5.016, 16.732], [9.989, 4.905, 19.059], [1.84, 1.952, 20.628], [2.663, 7.536, 22.417], [2.664, 0.535, 22.42], [5.939, 0.88, 17.945], [6.798, 2.278, 22.711], [7.448, 1.828, 18.763], [1.546, 9.285, 22.706], [1.569, 9.422, 15.261], [3.893, 0.981, 20.578], [10.677, 9.285, 24.18], [1.55, 2.284, 22.708], [2.988, 2.284, 24.237], [2.649, 7.9, 19.146], [8.432, 2.745, 17.267], [7.407, 8.817, 17.876], [4.221, 2.575, 19.596], [5.424, 9.28, 24.179], [9.386, 4.029, 23.808], [5.43, 2.28, 24.185], [5.432, 5.784, 24.184], [8.234, 9.281, 24.244], [2.664, 4.034, 22.422], [1.419, 5.77, 20.682], [1.857, 8.532, 17.089], [10.636, 4.03, 22.223], [2.461, 0.503, 14.368], [10.227, 5.892, 13.356], [4.045, 6.846, 15.174], [5.224, 5.293, 13.316], [8.803, 8.457, 14.618], [4.218, 2.88, 17.036], [8.223, 9.143, 16.103], [7.771, 6.101, 17.887], [7.804, 4.818, 14.038], [9.553, 6.159, 17.765], [10.407, 1.98, 16.668], [9.392, 7.519, 19.518], [8.854, 0.596, 19.43], [5.714, 1.181, 14.318], [0.269, 2.348, 18.788], [7.24, 4.326, 16.367], [4.14, 9.958, 13.598], [6.071, 3.824, 18.186], [6.29, 6.484, 15.281], [3.74, 4.986, 16.248], [0.553, 7.814, 13.846], [5.449, 7.606, 18.739], [6.45, 9.677, 15.733], [0.959, 10.147, 18.065]]}, "run_times": ["melt and quench of 2 cells with the learned potential PET-MAD, 64 runs (167 atoms): 3,238 to 5,527 s each on 4 vCPUs (AMD EPYC, Intel Xeon).", "r²SCAN relaxation, 128 runs (167 atoms): 131 to 953 s each on 16 vCPUs (AMD EPYC, Intel Xeon).", "HSE06 single point, 4 runs (167 atoms): 482 to 805 s each on 16 vCPUs (AMD EPYC, Intel Xeon)."]}